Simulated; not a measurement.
{"formula": "HfRuZn11", "space_group": "C2/m", "property": "relaxed structure and formation energy", "method": {"name": "r²SCAN", "program": "dft", "known_error": "On alloys and other crystals with few anions or none in our tests, it missed measured formation enthalpies by 0.05 eV per atom and volumes by 1.5% on average. Its competing phases and elements may have used any of our builds. Put on one zero, their energies agreed within 0.13 meV per atom in nine of ten, but about one magnetic run in fifty ended in another state."}, "notes": ["A learned potential took the relaxation's first steps, and DFT finished it. No distortion of lower symmetry was looked for, except any that an order of spins or orbitals brings, so the crystal may be unstable against one.", "The values with spin–orbit coupling rest on a further run, with no atom moved. All the others leave it out.", "The hull is built from a list of measured and predicted phases of these elements, in the same method. Most of those were relaxed by a learned potential and then loosely by DFT, which in a few left the potential's cell as it was.", "In our tests the cohesive energies of 22 transition metals missed by 0.4 eV per atom on average, and a compound carries its elements' errors in proportion.", "The states at the Fermi level are averaged over about 0.1 eV.", "A label such as Zn1 counts that element's sites, in the structure's order.", "The formation energy is relative to hcp Hf, hcp Ru and hcp Zn.", "Our list of phases has no other structure of this formula, so none was compared."], "values": {"formation_energy_eV_per_atom": -0.116, "energy_above_hull_meV_per_atom": 72, "cohesive_energy_eV_per_atom": 2.34, "band_gap_eV": 0.0, "states_at_fermi_level_per_eV_per_atom": 0.37, "unenhanced_sommerfeld_coefficient_mJ_per_K2_per_mol_of_atoms": 0.86, "density_g_per_cm3": 8.73, "volume_Å3_per_atom": 14.61, "magnetic_order": "none", "formation_energy_with_spin_orbit_eV_per_atom": -0.116, "band_gap_with_spin_orbit_eV": 0.0, "states_at_fermi_level_with_spin_orbit_per_eV_per_atom": 0.37, "dimensions_of_bonding": 3, "is_polar": false, "nearest_neighbours_Å": {"Zn–Zn": 2.5, "Ru–Zn": 2.54, "Hf–Zn": 3.02}, "neighbours": {"Hf": "18 Zn at 3.02 to 3.36 Å and 2 Ru at 3.22 Å", "Ru": "10 Zn (2 at 2.54, 4 at 2.55 and 4 at 2.59 Å) and 2 Hf at 3.22 Å [icosahedron]", "Zn1": "8 Zn (4 at 2.50 and 4 at 2.71 Å), 2 Ru at 2.54 Å and 2 Hf at 3.30 Å [icosahedron]", "Zn2": "10 Zn at 2.52 to 2.66 Å and 2 Hf at 3.36 Å [icosahedron]", "Zn3": "9 Zn at 2.50 to 2.89 Å, 1 Ru at 2.55 Å and 2 Hf at 3.10 and 3.16 Å [distorted icosahedron]", "Zn4": "1 Ru at 2.59 Å, 11 Zn at 2.63 to 3.19 Å and 1 Hf at 3.02 Å"}, "lowest_mixture_of_other_formulas": [{"formula": "RuZn13", "space_group": "C2/m", "share_of_atoms": 0.449, "formation_energy_eV_per_atom": -0.094, "structure_is_by_analogy": true}, {"formula": "Hf5Zn39", "space_group": "C2/m", "share_of_atoms": 0.282, "formation_energy_eV_per_atom": -0.155, "structure_is_by_analogy": true}, {"formula": "HfRuZn4", "space_group": "F-43m", "share_of_atoms": 0.269, "formation_energy_eV_per_atom": -0.38, "structure_is_from": "OQMD"}], "energy_above_that_mixture_meV_per_atom": 72}, "structure": {"cell": {"a": 5.077, "b": 12.462, "c": 6.449, "beta": 111.34}, "sites": [["Hf", "2a", 0, 0, 0], ["Ru", "2c", 0, 0, 0.5], ["Zn", "2d", 0, 0.5, 0.5], ["Zn", "4e", 0.25, 0.25, 0], ["Zn", "8j", 0.1052, 0.394, 0.2109], ["Zn", "8j", 0.1572, 0.1727, 0.3525]], "relaxed_in": "r²SCAN", "before_relaxation": {"source": "a calculated one from the Alexandria database", "space_group": "C2/m", "cell": {"a": 5.16, "b": 12.604, "c": 6.53, "beta": 111.32}, "sites": [["Hf", "2a", 0, 0, 0], ["Ru", "2c", 0, 0, 0.5], ["Zn", "2d", 0, 0.5, 0.5], ["Zn", "4e", 0.25, 0.25, 0], ["Zn", "8j", 0.1066, 0.394, 0.2109], ["Zn", "8j", 0.1584, 0.172, 0.3514]]}}, "notes_on_the_results": {"notes": ["No lower state came from starting with parallel or opposed spins."]}, "run_times": {"relaxation_and_ground_state": ["The learned potential PET-MAD, first guess at the structure, which DFT may not use (13 atoms): 16 s on 4 vCPUs (AMD EPYC).", "r²SCAN single point, 2 runs (13 atoms): 25 s (48 k-points, spin-polarised) and 26 s (192 k-points, light settings) on 4 vCPUs (Intel Xeon).", "r²SCAN single point, 8 runs: from 10 s (13 atoms, 480 k-points) to 45 s (26 atoms, 96 k-points, spin-polarised, light settings) on 16 vCPUs, summing to 3.5 min.", "r²SCAN relaxation (13 atoms, 240 k-points, 4 steps): 19 s on 16 vCPUs (Intel Xeon).", "r²SCAN single point with band energies (13 atoms, 240 k-points, bands at 338 k-points): 11 s on 16 vCPUs (AMD EPYC).", "r²SCAN single point with density of states (13 atoms, 108 k-points, 864-point k-mesh for the density of states): 11 s on 16 vCPUs (AMD EPYC).", "r²SCAN+SOC single point with density of states (13 atoms, 108 k-points, 864-point k-mesh for the density of states): 38 s on 16 vCPUs (AMD EPYC).", "Together these used 82 vCPU-minutes."]}}